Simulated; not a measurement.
{"material": "amorphous Si₀.₉Hf₀.₁O₂ on Si", "family": "amorphous insulators on silicon, germanium and other cubic channels", "design": {"channel": "Si", "host": "Si", "guest": "Hf", "share": 0.1, "nitrogen": 0}, "what": "one periodic stack of amorphous Si₀.₉Hf₀.₁O₂ and Si(001), with two interfaces", "formula": "Hf4O100Si126", "method": "A stack is periodic, with two abrupt interfaces on Si(001), and has no native oxide, interlayer, hydrogen or fixed charge. The insulator has just enough extra anions to take the electrons of the faces' cut bonds. The insulator was melted and quenched between the faces by the learned potential PET-MAD, with every mass set to 25 u, under restraints that keep the channel whole, its back bonds free of anions, the anions apart and the film unpolarised. Then r²SCAN relaxed it for up to about eight steps at one k-point, with the channel's inner planes held, and lined up the two sides by the potentials at their atoms. The insulator's edges are medians over 6 cells of the glass alone, which PET-MAD quenched and r²SCAN relaxed. They are from PBE0 with 1/ε∞ of exact exchange, in one snapshot of PET-MAD's zero-point and 300 K vibrations. The channel's edges are HSE06's at r²SCAN's lattice, with the valence edge raised as spin–orbit coupling raises r²SCAN's. The code is our DFT code, but for the channel's lattice and spin–orbit shift and the glass's ε∞, which are VASP's.", "check_against_measurements": {"summary": "This method failed its check, against internal photoemission from one group on 12 channels and photoemission from seven groups on silicon. Between channels, a change in the insulator's conduction edge over the channel's valence edge was 0.68 eV off (root mean square), where 0.5 was allowed and predicting no change gives 0.70. A change of insulator was 0.69 eV off for electrons, against 0.64, and 0.87 for holes, against 0.92. Without silica, both were about twice as far off as predicting no change. Against internal photoemission, the conduction edges of insulators other than silica lay 0.5 eV too low on silicon, on average, and 0.5 eV too high on germanium. Barriers for holes were 0.7 eV too high on average, and Al₂O₃'s and HfO₂'s on silicon 0.9 to 2.3 eV too high. Nine of the alloy channels weren't compared, SiGe among them. The channel's gap, which the barrier for electrons subtracts, is unchecked, as are the density, the permittivity and the bonds.", "properties": {}}, "caveats": ["The potential feels no long-range field, and it sets where the ions near the interface end up, and so the interface's dipole. Melting eight pairs again in r²SCAN moved their mean barriers by up to 0.7 eV, and the standard errors leave that out.", "A stack has a gap if r²SCAN gives it over 0.3 eV at its one k-point. The others are averaged in, and the mean is unsound if they are the majority.", "By our own rule, a cell is partly crystallised if its cations' strongest Bragg peak is over half a perfect crystal's. Glassy ones have 0.15 to 0.4 of it, and some lie between.", "The hybrid's gaps of these glasses can miss those of real films by about 2 eV either way. Silica's is 9.9 eV against a measured 8.9 (Afanas'ev and Stesmans, 2000)."], "against_photoemission": "This very pair wasn't compared. In the check's SiO₂ on Si, the insulator's conduction edge over the channel's valence edge is 0.11 eV below the median of 3 series of measurements (whose values span 0.2 eV), and the barrier for holes is 1.13 eV above the median of 5 series of measurements (whose values span 0.5 eV). This design may miss by another amount.", "this_stack": {"electron_barrier_ev": 1.154, "hole_barrier_ev": 6.861, "r2scan_gap_at_one_k_point_ev": 0.242}, "mean_of_all_stacks": {"electron_barrier_ev": 2.596, "hole_barrier_ev": 5.419, "percent_with_a_gap": 80.0}, "partly_crystallised": false, "strongest_bragg_peak_of_the_cations": 0.17, "mean_atom_of_the_channel_faces": {"bonds_to_insulator_anions": 2.062, "bonds_to_insulator_cations": 0.0, "bonds_along_the_face": 0.0, "share_with_under_four_bonds": 0.0}, "largest_force_left_ev_angstrom": 0.151, "quench_ps": 14.1, "structure_from_learned_potential": {"lattice_angstrom": [[10.88, 0.0, 0.0], [0.0, 10.88, 0.0], [0.0, 0.0, 33.343]], "sites_fractional": [["Si", 0.0217, 0.0134, 0.4133], ["Si", 0.2199, 0.2314, 0.4085], ["Si", 0.0246, 0.5146, 0.4012], ["Si", 0.2244, 0.7249, 0.4083], ["Si", 0.5128, 0.0066, 0.4016], ["Si", 0.7215, 0.2121, 0.4106], ["Si", 0.5336, 0.5024, 0.406], ["Si", 0.7345, 0.7132, 0.4067], ["Si", 0.1263, 0.3683, 0.3635], ["Si", 0.3679, 0.1252, 0.3676], ["Si", 0.1231, 0.8732, 0.3689], ["Si", 0.3776, 0.6169, 0.3706], ["Si", 0.6353, 0.364, 0.366], ["Si", 0.8765, 0.1169, 0.3713], ["Si", 0.6285, 0.8624, 0.3665], ["Si", 0.8763, 0.6198, 0.3641], ["Si", 0.9929, 0.2448, 0.3268], ["Si", 0.2472, 0.9974, 0.3268], ["Si", 0.9987, 0.7526, 0.3262], ["Si", 0.2539, 0.4984, 0.3263], ["Si", 0.4968, 0.2488, 0.3267], ["Si", 0.752, 0.996, 0.3276], ["Si", 0.4956, 0.7448, 0.327], ["Si", 0.751, 0.495, 0.325], ["Si", 0.125, 0.125, 0.2855], ["Si", 0.375, 0.375, 0.2855], ["Si", 0.125, 0.625, 0.2855], ["Si", 0.375, 0.875, 0.2855], ["Si", 0.625, 0.125, 0.2855], ["Si", 0.875, 0.375, 0.2855], ["Si", 0.625, 0.625, 0.2855], ["Si", 0.875, 0.875, 0.2855], ["Si", 0.0, 0.0, 0.2447], ["Si", 0.25, 0.25, 0.2447], ["Si", 0.0, 0.5, 0.2447], ["Si", 0.25, 0.75, 0.2447], ["Si", 0.5, 0.0, 0.2447], ["Si", 0.75, 0.25, 0.2447], ["Si", 0.5, 0.5, 0.2447], ["Si", 0.75, 0.75, 0.2447], ["Si", 0.125, 0.375, 0.2039], ["Si", 0.375, 0.125, 0.2039], ["Si", 0.125, 0.875, 0.2039], ["Si", 0.375, 0.625, 0.2039], ["Si", 0.625, 0.375, 0.2039], ["Si", 0.875, 0.125, 0.2039], ["Si", 0.625, 0.875, 0.2039], ["Si", 0.875, 0.625, 0.2039], ["Si", 0.0, 0.25, 0.1631], ["Si", 0.25, 0.0, 0.1631], ["Si", 0.0, 0.75, 0.1631], ["Si", 0.25, 0.5, 0.1631], ["Si", 0.5, 0.25, 0.1631], ["Si", 0.75, 0.0, 0.1631], ["Si", 0.5, 0.75, 0.1631], ["Si", 0.75, 0.5, 0.1631], ["Si", 0.125, 0.125, 0.1224], ["Si", 0.375, 0.375, 0.1224], ["Si", 0.125, 0.625, 0.1224], ["Si", 0.375, 0.875, 0.1224], ["Si", 0.625, 0.125, 0.1224], ["Si", 0.875, 0.375, 0.1224], ["Si", 0.625, 0.625, 0.1224], ["Si", 0.875, 0.875, 0.1224], ["Si", 0.9963, 0.0096, 0.0808], ["Si", 0.2501, 0.2484, 0.0802], ["Si", 0.9911, 0.5077, 0.0818], ["Si", 0.2484, 0.7527, 0.0836], ["Si", 0.5018, 0.9995, 0.0804], ["Si", 0.7522, 0.2488, 0.0794], ["Si", 0.5, 0.5016, 0.0806], ["Si", 0.7425, 0.7538, 0.0797], ["Si", 0.1219, 0.3835, 0.0437], ["Si", 0.3764, 0.1198, 0.039], ["Si", 0.1205, 0.8762, 0.0449], ["Si", 0.3758, 0.6352, 0.0421], ["Si", 0.6257, 0.3763, 0.0396], ["Si", 0.8814, 0.1335, 0.0343], ["Si", 0.6246, 0.8814, 0.0356], ["Si", 0.8673, 0.6334, 0.0382], ["Si", 0.9822, 0.303, 0.9967], ["Si", 0.2557, 0.9759, 0.0024], ["Si", 0.0014, 0.7619, 0.9996], ["Si", 0.212, 0.5443, 0.008], ["Si", 0.4992, 0.2515, 0.9992], ["Si", 0.7848, 0.9759, 0.9952], ["Si", 0.4682, 0.7776, 0.9972], ["Si", 0.7599, 0.4904, 0.9974], ["Si", 0.5145, 0.5796, 0.847], ["O", 0.9025, 0.1098, 0.6592], ["O", 0.9823, 0.8205, 0.7809], ["O", 0.3593, 0.8765, 0.9841], ["O", 0.1211, 0.6192, 0.4183], ["Si", 0.0016, 0.1342, 0.8136], ["O", 0.2433, 0.4065, 0.6411], ["O", 0.9835, 0.7546, 0.5041], ["O", 0.2655, 0.2349, 0.7371], ["O", 0.4451, 0.2825, 0.5897], ["O", 0.4799, 0.1457, 0.7157], ["Si", 0.7869, 0.2778, 0.8573], ["Si", 0.5669, 0.6035, 0.6759], ["O", 0.5752, 0.643, 0.725], ["O", 0.8959, 0.0335, 0.8008], ["O", 0.799, 0.5059, 0.4903], ["O", 0.2755, 0.6423, 0.6198], ["O", 0.8654, 0.3908, 0.9833], ["Si", 0.1943, 0.2804, 0.6202], ["O", 0.9635, 0.9471, 0.4537], ["Si", 0.2685, 0.9996, 0.8145], ["O", 0.5794, 0.4269, 0.7643], ["O", 0.4243, 0.85, 0.8805], ["O", 0.1521, 0.4321, 0.7517], ["O", 0.6006, 0.6199, 0.8844], ["O", 0.4924, 0.4086, 0.4426], ["O", 0.1442, 0.6652, 0.7597], ["Si", 0.6507, 0.1229, 0.9268], ["O", 0.1236, 0.1229, 0.4241], ["O", 0.3475, 0.5342, 0.485], ["Hf", 0.6237, 0.9064, 0.6275], ["O", 0.8034, 0.1096, 0.5252], ["O", 0.7055, 0.4296, 0.6037], ["O", 0.9126, 0.9988, 0.7263], ["Si", 0.437, 0.6267, 0.5113], ["O", 0.8859, 0.8704, 0.9879], ["O", 0.3648, 0.9182, 0.5134], ["O", 0.5744, 0.2028, 0.9594], ["O", 0.0485, 0.2651, 0.703], ["O", 0.3881, 0.3402, 0.9833], ["O", 0.6949, 0.5423, 0.9554], ["Si", 0.8863, 0.9259, 0.7687], ["O", 0.12, 0.1647, 0.8982], ["O", 0.6845, 0.0486, 0.684], ["O", 0.2049, 0.7306, 0.8895], ["Si", 0.2559, 0.6194, 0.572], ["Hf", 0.7188, 0.4968, 0.5453], ["O", 0.9697, 0.701, 0.8848], ["Si", 0.7289, 0.9894, 0.5379], ["O", 0.6235, 0.2863, 0.6663], ["O", 0.3876, 0.3138, 0.5125], ["O", 0.0364, 0.5208, 0.5062], ["Si", 0.1296, 0.3076, 0.9124], ["O", 0.2767, 0.3369, 0.9133], ["Si", 0.9304, 0.4422, 0.4839], ["O", 0.0574, 0.7657, 0.9535], ["O", 0.3268, 0.0342, 0.7702], ["Si", 0.0746, 0.7835, 0.9071], ["O", 0.7376, 0.9562, 0.5865], ["O", 0.2665, 0.7947, 0.4498], ["Si", 0.5736, 0.592, 0.9324], ["O", 0.5079, 0.4306, 0.8388], ["Si", 0.3161, 0.7675, 0.8603], ["O", 0.7313, 0.209, 0.8965], ["Si", 0.7199, 0.3927, 0.6489], ["O", 0.69, 0.5199, 0.6753], ["O", 0.1149, 0.6518, 0.5633], ["Si", 0.9626, 0.2471, 0.6644], ["O", 0.869, 0.608, 0.5591], ["O", 0.5541, 0.0485, 0.8985], ["O", 0.4467, 0.5355, 0.6616], ["O", 0.6849, 0.2709, 0.8201], ["O", 0.2161, 0.275, 0.572], ["Hf", 0.9543, 0.533, 0.863], ["O", 0.2694, 0.3196, 0.4452], ["Si", 0.4559, 0.9561, 0.5494], ["Si", 0.166, 0.0406, 0.9206], ["O", 0.7853, 0.8832, 0.51], ["O", 0.4601, 0.2371, 0.7883], ["O", 0.7567, 0.8547, 0.7564], ["Si", 0.3482, 0.4217, 0.9453], ["O", 0.738, 0.0283, 0.951], ["O", 0.7526, 0.2385, 0.4569], ["Si", 0.1273, 0.2877, 0.7435], ["O", 0.4697, 0.4857, 0.9273], ["O", 0.3145, 0.0319, 0.917], ["O", 0.6132, 0.1096, 0.4143], ["O", 0.1309, 0.0588, 0.8208], ["Si", 0.3723, 0.3929, 0.4713], ["O", 0.0625, 0.3013, 0.9555], ["Si", 0.5604, 0.3368, 0.8044], ["O", 0.2509, 0.5226, 0.9607], ["Si", 0.8895, 0.8381, 0.4785], ["O", 0.5202, 0.711, 0.9559], ["O", 0.3772, 0.6363, 0.8489], ["O", 0.9048, 0.6546, 0.7317], ["O", 0.5649, 0.6346, 0.8035], ["Si", 0.5756, 0.154, 0.6796], ["O", 0.5153, 0.0861, 0.638], ["O", 0.3128, 0.4827, 0.5647], ["Si", 0.8343, 0.0086, 0.6858], ["O", 0.234, 0.581, 0.6946], ["Hf", 0.7593, 0.7369, 0.7131], ["O", 0.158, 0.0353, 0.9692], ["O", 0.9274, 0.304, 0.5029], ["O", 0.854, 0.3473, 0.6637], ["O", 0.3782, 0.0592, 0.5732], ["Si", 0.4039, 0.1514, 0.6093], ["O", 0.9657, 0.5805, 0.8059], ["O", 0.0984, 0.6361, 0.0088], ["O", 0.348, 0.6966, 0.5437], ["O", 0.2652, 0.851, 0.8222], ["O", 0.3719, 0.0574, 0.844], ["O", 0.9194, 0.2148, 0.8447], ["Si", 0.9995, 0.675, 0.7709], ["O", 0.0876, 0.9321, 0.8986], ["O", 0.6952, 0.3214, 0.5303], ["O", 0.3701, 0.5564, 0.7581], ["Si", 0.7902, 0.2434, 0.5044], ["O", 0.4807, 0.7346, 0.4805], ["O", 0.806, 0.8674, 0.6699], ["O", 0.963, 0.4336, 0.4365], ["Si", 0.9941, 0.6357, 0.5347], ["Si", 0.3894, 0.8489, 0.4711], ["O", 0.6323, 0.6092, 0.4194], ["O", 0.285, 0.1712, 0.6379], ["O", 0.0439, 0.23, 0.7785], ["Si", 0.5176, 0.5627, 0.7642], ["Si", 0.4213, 0.9986, 0.886], ["O", 0.0704, 0.4107, 0.8831], ["Si", 0.2962, 0.5393, 0.6535], ["O", 0.609, 0.7374, 0.6585], ["O", 0.5825, 0.0057, 0.5292], ["Si", 0.2279, 0.5562, 0.7422], ["O", 0.4528, 0.9452, 0.4413], ["O", 0.8109, 0.4228, 0.8653], ["O", 0.8127, 0.764, 0.4445], ["Si", 0.3439, 0.3406, 0.5577], ["Si", 0.3845, 0.1629, 0.7541], ["O", 0.5026, 0.8678, 0.5871], ["O", 0.0501, 0.2616, 0.626], ["O", 0.5554, 0.5651, 0.5315]]}, "structure_after_r2scan": {"lattice_angstrom": [[10.88, 0.0, 0.0], [0.0, 10.88, 0.0], [0.0, 0.0, 33.343]], "sites_fractional": [["Si", 0.0245, 0.0141, 0.4132], ["Si", 0.2213, 0.2306, 0.4085], ["Si", 0.0281, 0.5142, 0.4021], ["Si", 0.2251, 0.7242, 0.4082], ["Si", 0.5154, 0.0102, 0.4027], ["Si", 0.7233, 0.2122, 0.4109], ["Si", 0.5357, 0.5049, 0.4058], ["Si", 0.7347, 0.714, 0.4071], ["Si", 0.1279, 0.3686, 0.3639], ["Si", 0.3702, 0.1258, 0.368], ["Si", 0.1248, 0.8734, 0.3691], ["Si", 0.3789, 0.6178, 0.371], ["Si", 0.6365, 0.3643, 0.3665], ["Si", 0.8775, 0.1172, 0.372], ["Si", 0.6289, 0.8643, 0.3676], ["Si", 0.8777, 0.6193, 0.3654], ["Si", 0.9938, 0.2454, 0.3268], ["Si", 0.2486, 0.9984, 0.3268], ["Si", 0.9989, 0.7523, 0.3264], ["Si", 0.2548, 0.499, 0.3264], ["Si", 0.4978, 0.2497, 0.3266], ["Si", 0.7525, 0.9965, 0.3277], ["Si", 0.4971, 0.7462, 0.3272], ["Si", 0.7522, 0.4958, 0.3253], ["Si", 0.125, 0.125, 0.2855], ["Si", 0.375, 0.375, 0.2855], ["Si", 0.125, 0.625, 0.2855], ["Si", 0.375, 0.875, 0.2855], ["Si", 0.625, 0.125, 0.2855], ["Si", 0.875, 0.375, 0.2855], ["Si", 0.625, 0.625, 0.2855], ["Si", 0.875, 0.875, 0.2855], ["Si", 0.0, 0.0, 0.2447], ["Si", 0.25, 0.25, 0.2447], ["Si", 0.0, 0.5, 0.2447], ["Si", 0.25, 0.75, 0.2447], ["Si", 0.5, 0.0, 0.2447], ["Si", 0.75, 0.25, 0.2447], ["Si", 0.5, 0.5, 0.2447], ["Si", 0.75, 0.75, 0.2447], ["Si", 0.125, 0.375, 0.2039], ["Si", 0.375, 0.125, 0.2039], ["Si", 0.125, 0.875, 0.2039], ["Si", 0.375, 0.625, 0.2039], ["Si", 0.625, 0.375, 0.2039], ["Si", 0.875, 0.125, 0.2039], ["Si", 0.625, 0.875, 0.2039], ["Si", 0.875, 0.625, 0.2039], ["Si", 0.0, 0.25, 0.1631], ["Si", 0.25, 0.0, 0.1631], ["Si", 0.0, 0.75, 0.1631], ["Si", 0.25, 0.5, 0.1631], ["Si", 0.5, 0.25, 0.1631], ["Si", 0.75, 0.0, 0.1631], ["Si", 0.5, 0.75, 0.1631], ["Si", 0.75, 0.5, 0.1631], ["Si", 0.125, 0.125, 0.1224], ["Si", 0.375, 0.375, 0.1224], ["Si", 0.125, 0.625, 0.1224], ["Si", 0.375, 0.875, 0.1224], ["Si", 0.625, 0.125, 0.1224], ["Si", 0.875, 0.375, 0.1224], ["Si", 0.625, 0.625, 0.1224], ["Si", 0.875, 0.875, 0.1224], ["Si", 0.9959, 0.0099, 0.0811], ["Si", 0.2496, 0.2488, 0.0806], ["Si", 0.9908, 0.5074, 0.0819], ["Si", 0.2483, 0.7523, 0.0838], ["Si", 0.5008, 0.9997, 0.0806], ["Si", 0.7519, 0.2487, 0.0799], ["Si", 0.4997, 0.5012, 0.0813], ["Si", 0.7413, 0.7538, 0.0801], ["Si", 0.1215, 0.3823, 0.0438], ["Si", 0.3737, 0.1191, 0.0393], ["Si", 0.1177, 0.8746, 0.0454], ["Si", 0.3755, 0.6325, 0.0425], ["Si", 0.6234, 0.3746, 0.0406], ["Si", 0.88, 0.1337, 0.0346], ["Si", 0.6224, 0.8805, 0.036], ["Si", 0.8641, 0.6323, 0.0387], ["Si", 0.9796, 0.3024, 0.9983], ["Si", 0.254, 0.9736, 0.004], ["Si", 0.9967, 0.7596, 0.0011], ["Si", 0.211, 0.5436, 0.0089], ["Si", 0.4967, 0.2512, 0.0006], ["Si", 0.7821, 0.9757, 0.9967], ["Si", 0.466, 0.7756, 0.9986], ["Si", 0.7562, 0.4882, 0.9992], ["Si", 0.5094, 0.5756, 0.8482], ["O", 0.8998, 0.1077, 0.6586], ["O", 0.9776, 0.8139, 0.7816], ["O", 0.3562, 0.8737, 0.9852], ["O", 0.1229, 0.6191, 0.4205], ["Si", 0.9977, 0.1302, 0.813], ["O", 0.2391, 0.4059, 0.6418], ["O", 0.9852, 0.7525, 0.5041], ["O", 0.26, 0.2261, 0.7369], ["O", 0.4474, 0.2843, 0.5898], ["O", 0.4785, 0.1439, 0.7157], ["Si", 0.7809, 0.2719, 0.8574], ["Si", 0.5649, 0.6002, 0.6761], ["O", 0.5734, 0.6382, 0.7257], ["O", 0.8934, 0.03, 0.7986], ["O", 0.8079, 0.5071, 0.4913], ["O", 0.2783, 0.6433, 0.6202], ["O", 0.8638, 0.3914, 0.9847], ["Si", 0.1965, 0.2796, 0.6195], ["O", 0.9673, 0.9477, 0.4545], ["Si", 0.2657, 0.9952, 0.8146], ["O", 0.5761, 0.4238, 0.7651], ["O", 0.4236, 0.8468, 0.8799], ["O", 0.1524, 0.4276, 0.75], ["O", 0.5961, 0.616, 0.8853], ["O", 0.4958, 0.4132, 0.4437], ["O", 0.1416, 0.6607, 0.7594], ["Si", 0.6457, 0.1214, 0.9282], ["O", 0.1251, 0.1238, 0.4259], ["O", 0.3478, 0.5346, 0.4862], ["Hf", 0.6224, 0.9049, 0.6268], ["O", 0.8, 0.1143, 0.5275], ["O", 0.7023, 0.4357, 0.6041], ["O", 0.9153, 0.9894, 0.7246], ["Si", 0.4393, 0.6288, 0.5105], ["O", 0.8835, 0.8708, 0.9889], ["O", 0.3622, 0.9172, 0.5138], ["O", 0.5709, 0.2042, 0.9601], ["O", 0.0407, 0.2601, 0.7037], ["O", 0.3859, 0.34, 0.9843], ["O", 0.6886, 0.538, 0.9571], ["Si", 0.885, 0.9201, 0.7673], ["O", 0.115, 0.1585, 0.8989], ["O", 0.6848, 0.0493, 0.6865], ["O", 0.203, 0.7302, 0.8913], ["Si", 0.2575, 0.621, 0.572], ["Hf", 0.7216, 0.5004, 0.5443], ["O", 0.97, 0.6919, 0.8828], ["Si", 0.7309, 0.9896, 0.5377], ["O", 0.6252, 0.2867, 0.6675], ["O", 0.3922, 0.3166, 0.5125], ["O", 0.0418, 0.5178, 0.5095], ["Si", 0.1258, 0.3012, 0.9133], ["O", 0.2725, 0.3314, 0.9146], ["Si", 0.9388, 0.4402, 0.4852], ["O", 0.0426, 0.7542, 0.9534], ["O", 0.3277, 0.0281, 0.7706], ["Si", 0.0686, 0.7767, 0.9078], ["O", 0.7361, 0.9568, 0.5871], ["O", 0.2661, 0.7944, 0.4503], ["Si", 0.5685, 0.5889, 0.9337], ["O", 0.5023, 0.4267, 0.8392], ["Si", 0.3127, 0.7646, 0.8613], ["O", 0.7263, 0.2052, 0.8969], ["Si", 0.7199, 0.3932, 0.6485], ["O", 0.6905, 0.5188, 0.6761], ["O", 0.1163, 0.6556, 0.5648], ["Si", 0.9616, 0.244, 0.6634], ["O", 0.8718, 0.609, 0.5606], ["O", 0.5469, 0.0484, 0.9], ["O", 0.446, 0.529, 0.6623], ["O", 0.6779, 0.2649, 0.8204], ["O", 0.2195, 0.2753, 0.5716], ["Hf", 0.9532, 0.5244, 0.8618], ["O", 0.2707, 0.3193, 0.446], ["Si", 0.4561, 0.9541, 0.5486], ["Si", 0.159, 0.0338, 0.9217], ["O", 0.7946, 0.885, 0.5119], ["O", 0.4536, 0.2348, 0.7882], ["O", 0.755, 0.8497, 0.7545], ["Si", 0.3433, 0.4193, 0.9462], ["O", 0.7327, 0.027, 0.9523], ["O", 0.7603, 0.2418, 0.4573], ["Si", 0.1238, 0.2834, 0.7432], ["O", 0.4636, 0.484, 0.9275], ["O", 0.3067, 0.0216, 0.9167], ["O", 0.6146, 0.111, 0.4187], ["O", 0.1272, 0.0543, 0.8197], ["Si", 0.374, 0.3945, 0.4706], ["O", 0.0561, 0.2982, 0.9557], ["Si", 0.5545, 0.3331, 0.8049], ["O", 0.2453, 0.5197, 0.9611], ["Si", 0.8929, 0.8383, 0.4781], ["O", 0.5155, 0.7088, 0.9566], ["O", 0.3719, 0.6323, 0.8496], ["O", 0.9033, 0.6527, 0.7303], ["O", 0.5606, 0.6308, 0.8045], ["Si", 0.5765, 0.1536, 0.68], ["O", 0.5179, 0.087, 0.6381], ["O", 0.3133, 0.4829, 0.5665], ["Si", 0.8332, 0.0053, 0.685], ["O", 0.2352, 0.5814, 0.6943], ["Hf", 0.7572, 0.7326, 0.7111], ["O", 0.1552, 0.0314, 0.9703], ["O", 0.931, 0.3044, 0.5059], ["O", 0.8551, 0.3464, 0.6618], ["O", 0.3826, 0.0593, 0.5731], ["Si", 0.4073, 0.1526, 0.6086], ["O", 0.9631, 0.5723, 0.8043], ["O", 0.1001, 0.638, 0.01], ["O", 0.3513, 0.6962, 0.5442], ["O", 0.261, 0.8471, 0.8229], ["O", 0.3669, 0.0546, 0.8445], ["O", 0.9123, 0.2072, 0.8442], ["Si", 0.9965, 0.6696, 0.7699], ["O", 0.0776, 0.9262, 0.9002], ["O", 0.698, 0.3258, 0.5306], ["O", 0.3673, 0.5535, 0.7586], ["Si", 0.7929, 0.246, 0.5046], ["O", 0.4814, 0.7387, 0.4808], ["O", 0.8023, 0.8657, 0.6688], ["O", 0.9753, 0.4305, 0.4388], ["Si", 0.9961, 0.6366, 0.5353], ["Si", 0.3882, 0.8513, 0.4705], ["O", 0.6331, 0.6105, 0.4216], ["O", 0.289, 0.1725, 0.6376], ["O", 0.042, 0.2308, 0.7795], ["Si", 0.5149, 0.5599, 0.7649], ["Si", 0.4167, 0.995, 0.8865], ["O", 0.0673, 0.4025, 0.8824], ["Si", 0.2961, 0.538, 0.6531], ["O", 0.6058, 0.7361, 0.6599], ["O", 0.584, 0.9999, 0.529], ["Si", 0.2265, 0.5531, 0.7416], ["O", 0.4517, 0.9517, 0.4428], ["O", 0.8074, 0.4174, 0.8643], ["O", 0.8098, 0.7652, 0.4461], ["Si", 0.3468, 0.3427, 0.5571], ["Si", 0.3813, 0.1581, 0.7539], ["O", 0.5012, 0.8671, 0.5873], ["O", 0.0536, 0.2557, 0.6262], ["O", 0.5579, 0.57, 0.5319]]}, "definitions": "The barrier for holes is the channel's valence edge less the insulator's, and that for electrons is the insulator's conduction edge less the channel's. By our own rule, the glass's valence edge passes over one filled level for every 20 anions, which in oxides usually puts it 0.2 to 0.7 eV under the highest, and with nitrogen can put it further. Its conduction edge passes over up to as many empty levels that are spread over fewer than ten atoms.", "run_times": ["r²SCAN and HSE06 on the channel's crystal in our DFT code (8 atoms): 26 s on 16 vCPUs (Intel Xeon).", "melt, quench and vibrations of the glass with PET-MAD, 6 runs (114 atoms): 2,569 to 2,647 s each on 4 vCPUs (AMD EPYC).", "r²SCAN relaxation of the glass in our DFT code, 6 runs (114 atoms): 123 to 323 s each on 16 vCPUs (AMD EPYC, Intel Xeon).", "levels of the glass in our DFT code, once with HSE06 and twice with dielectric-dependent PBE0, 6 runs (114 atoms): 223 to 369 s each on 16 vCPUs (AMD EPYC, Intel Xeon).", "melt and quench of the insulator on the channel with PET-MAD, 10 runs (230 atoms): 730 to 1,967 s each on 16 vCPUs (AMD EPYC, Intel Xeon).", "r²SCAN relaxation of the stack in our DFT code, 10 runs (230 atoms): 109 to 243 s each on 16 vCPUs (AMD EPYC, Intel Xeon)."]}